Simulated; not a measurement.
{"formula": "SnSbTe3", "space_group": "P2_1/m", "property": "Mössbauer parameters", "of": {"nucleus": "121Sb"}, "method": {"name": "r²SCAN+rVV10", "program": "dft", "known_error": "In our tests its isomer shifts missed 16 measured ones by 0.5 mm/s on average, and its quadrupole couplings missed 83 measured ones of various elements, three of them Sb's, by 10% in the median."}, "notes": ["The parameters are for atoms at rest. Velocities are for the γ ray of 37.13 keV. The coupling is eQVzz, for the ground level's tabulated quadrupole moment Q of −543 mb (Stone, IAEA, INDC(NDS)-0833, 2021).", "The isomer shift is against InSb, from the density at the nucleus by a straight line that is fitted to the measured shifts of 16 sites. In our tests that line put InSb itself at +0.47 mm/s, and not at zero. How well it ranks similar crystals hasn't been tested.", "Spin–orbit coupling is left out, which can move the gradients at and beside Sn, Sb and Te. In our tests it moved some heavy elements' by next to nothing, and Bi's in Bi₂Se₃ by over half."], "caution": "Some of these results are doubtful; see the notes after them.", "values": {"sites": {"Sb": {"isomer_shift_mm_per_s": -5.62, "quadrupole_coupling_mm_per_s": 0.72, "Vzz_1e21_V_per_m2": -1.64, "asymmetry": 0.03, "Vzz_axis": "at 25° to its shortest bond (to Te)"}}}, "structure": {"cell": {"a": 7.295, "b": 4.27, "c": 10.387, "beta": 90.48}, "sites": [["Sn", "2e", 0.0859, 0.25, 0.1882], ["Sb", "2e", 0.41, 0.25, 0.807], ["Te", "2e", 0.0747, 0.25, 0.6462], ["Te", "2e", 0.4241, 0.25, 0.3543], ["Te", "2e", 0.749, 0.25, 0.9994]], "relaxed_in": "r²SCAN+rVV10", "starting_structure": "a calculated one from the Alexandria database"}, "ground_state": {"method": "r²SCAN+rVV10", "program": "dft", "energy_above_hull_meV_per_atom": 8, "magnetic_order": "none"}, "notes_on_the_results": {"notes": ["At Sb, a coarser mesh of k-points changes the quadrupole coupling by 0.04 mm/s.", "By Löwdin's projections, Sb's valence shell holds 1.90 s and 2.78 p electrons, of which the p orbital along the axis of Vzz holds 0.93 electrons, and the two across it 0.93 each on average. These counts move charge from anions to cations, so they compare only between sites with like neighbours, and to about 0.03 electron. In our tests an imbalance of under 0.2 electron followed the gradient poorly. In a few test crystals an s electron was worth about −19 mm/s of shift, and a p electron +1."]}, "run_times": {"this_property": ["r²SCAN+rVV10 single point with electric field gradients, 2 runs (10 atoms): 27 s (600 k-points) and 57 s (1,260 k-points) on 16 vCPUs (AMD EPYC).", "r²SCAN+rVV10 single point (10 atoms, 270 k-points): 21 s on 16 vCPUs (AMD EPYC).", "Together these used 28 vCPU-minutes."]}}